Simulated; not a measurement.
{"formula": "C6H8AgN3O2", "space_group": "P2_1", "property": "Seebeck coefficient against doping and temperature", "of": {"carriers": "holes"}, "method": {"name": "Boltzmann equation at a constant relaxation time, on r²SCAN's bands with spin–orbit coupling and without rVV10", "program": "The DFT code and BoltzTraP2 26.3.1", "known_error": "In our only tests with gaps over 1 eV in r²SCAN, on three oxides and TiCoSb, whose gaps reach 2.2 eV, it fell short of all 14 measured coefficients, typically by a third. Our checks add no k-points between the lines that a note describes, so a value can occasionally be off by several times what they show, above all where many bands cross near an edge, as in a supercell."}, "notes": ["Each mass is that of one parabolic band with as many holes and the same conductivity or Seebeck coefficient.", "The values without an axis are for grains of all orientations side by side. In so low a symmetry the axes are the conductivity's principal ones, which are found anew at each doping and temperature.", "While one sign of carrier conducts, the coefficient depends on how the relaxation time changes with energy, and not on its length. The second set of values has scattering in proportion to the density of states, which in doped crystals missed measurements by more, nearly always falling short, and sometimes had the wrong sign.", "The highest power factor is sought among the dopings of 10¹⁷ to 10²¹ per cm³ that give the coefficient the carriers' own sign, and leave the Fermi level within 0.5 eV of the gap.", "Doping only moves the Fermi level in the static crystal's bands, which is crude at 10²¹ per cm³. Phonon drag and polarons are left out, and whether the crystal can be so doped or so heated isn't calculated.", "The remaining notes are on the crystal's structure and ground state.", "r²SCAN+rVV10 puts Cu's and Ag's filled d levels too high, so such a compound's gap is typically 0.6 to 1.1 eV too narrow, and can close."], "structure": {"cell": {"a": 5.697, "b": 7.334, "c": 9.015, "beta": 104.24}, "sites": [["Ag", "2a", -0.009, 0.0005, 0.2884], ["C", "2a", 0.1663, 0.4404, 0.4079], ["C", "2a", 0.4421, 0.3498, 0.6074], ["C", "2a", 0.4075, 0.9657, 0.119], ["C", "2a", 0.4376, 0.906, 0.9613], ["C", "2a", 0.4614, 0.8011, 0.2286], ["C", "2a", 0.5347, 0.3298, 0.4814], ["O", "2a", 0.2519, 0.8697, 0.8593], ["O", "2a", 0.346, 0.395, 0.0518], ["N", "2a", 0.1635, 0.0396, 0.108], ["N", "2a", 0.211, 0.4205, 0.5586], ["N", "2a", 0.3583, 0.387, 0.3577], ["H", "2a", -0.0015, 0.4862, 0.3331], ["H", "2a", 0.0474, 0.9768, 0.0178], ["H", "2a", 0.1661, 0.1741, 0.0793], ["H", "2a", 0.3672, 0.387, 0.2433], ["H", "2a", 0.2967, 0.7196, 0.213], ["H", "2a", 0.2957, 0.7761, 0.5318], ["H", "2a", 0.4032, 0.215, 0.805], ["H", "2a", 0.4606, 0.5737, 0.839]], "relaxed_in": "r²SCAN+rVV10", "starting_structure": "a measured one from the Crystallography Open Database"}, "values": {"net_doping_per_cm3": [1e+18, 1e+19, 1e+20, 1e+21], "seebeck_coefficient_microvolt_per_K": {"300 K": [704, 506, 308, 116], "600 K": [755, 557, 358, 157], "900 K": [778, 580, 381, 179]}, "seebeck_coefficient_with_scattering_by_density_of_states_microvolt_per_K": {"300 K": [666, 468, 272, 84], "600 K": [729, 531, 332, 134], "900 K": [762, 564, 365, 166]}, "seebeck_coefficient_by_axis_microvolt_per_K": {"best conducting": {"300 K": [695, 497, 299, 103], "600 K": [739, 541, 342, 141], "900 K": [765, 566, 368, 179]}, "second": {"300 K": [719, 521, 324, 133], "600 K": [770, 571, 373, 170], "900 K": [786, 588, 388, 172]}, "third": {"300 K": [694, 496, 300, 127], "600 K": [782, 583, 386, 195], "900 K": [813, 614, 416, 218]}}, "conductivity_over_relaxation_time_1e18_per_ohm_m_s": {"300 K": [0.0076, 0.076, 0.75, 6.5], "600 K": [0.0051, 0.051, 0.5, 4.3], "900 K": [0.0035, 0.035, 0.35, 3.1]}, "conductivity_over_relaxation_time_by_axis_1e18_per_ohm_m_s": {"best conducting": {"300 K": [0.013, 0.13, 1.3, 11], "600 K": [0.0078, 0.078, 0.77, 6.4], "900 K": [0.0051, 0.051, 0.5, 4.4]}, "second": {"300 K": [0.0084, 0.084, 0.83, 7.9], "600 K": [0.0064, 0.063, 0.63, 5.7], "900 K": [0.0047, 0.047, 0.46, 4.1]}, "third": {"300 K": [0.0015, 0.015, 0.14, 1.1], "600 K": [0.001, 0.01, 0.1, 0.94], "900 K": [0.00084, 0.0084, 0.084, 0.79]}}, "fermi_level_below_the_valence_band_top_eV": {"300 K": [-0.15, -0.09, -0.03, 0.05], "600 K": [-0.36, -0.24, -0.12, 0.01], "900 K": [-0.59, -0.41, -0.23, -0.04]}, "conductivity_mass_in_electron_masses": {"300 K": [3.7, 3.7, 3.8, 4.3], "600 K": [5.6, 5.6, 5.6, 6.5], "900 K": [8.0, 8.0, 8.1, 9.1]}, "seebeck_mass_in_electron_masses": {"300 K": [5.1, 5.1, 5.0, 4.3], "600 K": [3.8, 3.8, 3.7, 3.3], "900 K": [3.0, 3.0, 3.0, 2.7]}, "highest_power_factor_over_relaxation_time_1e10_W_per_m_K2_s": {"300 K": 11, "600 K": 11, "900 K": 10}, "doping_at_that_power_factor_per_cm3": {"300 K": 5e+20, "600 K": 7e+20, "900 K": 8e+20}, "seebeck_coefficient_at_that_power_factor_microvolt_per_K": {"300 K": 179, "600 K": 195, "900 K": 200}, "gap_of_these_bands_eV": 4.22}, "ground_state": {"method": "r²SCAN+rVV10", "program": "dft", "energy_above_hull_meV_per_atom": 181, "magnetic_order": "none"}, "notes_on_the_results": {"notes": ["The bands have a gap of 4.22 eV, against a gap of 4.24 eV without spin–orbit coupling.", "Within 0.3 eV of their top, the valence bands have maxima at the zone-boundary point k = (0, 0.5, 0) (one valley, shared by 2 bands). Here k is in the reciprocal axes of the conventional cell. Valleys with a barrier of under 15 meV between them count as one. Where two bands cross, the interpolation can make the crossing look like a valley.", "The sums count the calculated bands' states within 1.2 eV of the band edges, with BoltzTraP2's limit on the Fermi function's argument (fd._FD_XMAX) set to 60. For the second set, our script finds the mean squared velocity at each energy in bins of 0.005 meV, on up to eight randomly shifted k-meshes.", "BoltzTraP2 interpolated the bands from 1,151 k-points that symmetry leaves distinct, and misses further points near the edges by about 1 meV. The crystal's lattice planes lie up to 8.7 Å apart, so each k-point near a band edge was put on a line of 16 across the zone, at right angles to those planes. As a check, the sums were repeated with lines of half as many, and with a Fourier series that is smoother from one line to the next, each time with other random shifts. That changes the given tables of Seebeck coefficients and conductivities by 1% or less, with a coefficient's size taken as at least 86 μV/K and at most 500.", "The remaining notes are on the crystal's structure and ground state.", "Its volume ends 5% smaller than in the measured structure from which it began. The calculation leaves out thermal and zero-point expansion."]}, "run_times": {"this_property": ["r²SCAN single point (40 atoms, 30 k-points): 13 s on 4 vCPUs (AMD EPYC).", "r²SCAN single point (40 atoms, 120 k-points): 19 s on 16 vCPUs (AMD EPYC).", "r²SCAN single point with band energies, 3 runs (40 atoms, 30 k-points): from 10 s (bands at 8 k-points) to 27 s (bands at 76 k-points) on 16 vCPUs (AMD EPYC), summing to 48 s.", "r²SCAN+SOC single point with band energies, 2 runs (40 atoms, 30 k-points): 73 s (bands at 40 k-points) and 93 s (bands at 94 k-points) on 16 vCPUs.", "r²SCAN+SOC single point with band energies, 5 runs (40 atoms, 30 k-points): from 6.5 min to 12 min (both of those: bands at 212 k-points) on 16 vCPUs (Intel Xeon), summing to 42 min.", "BoltzTraP2, band interpolation and Boltzmann transport, 3 runs (40 atoms, 28 bands): from 24 s (579 irreducible k-points) to 45 s (1,151 irreducible k-points) on 4 vCPUs, summing to 1.8 min.", "BoltzTraP2, band interpolation and search for valleys (40 atoms, 28 bands, 98 irreducible k-points): 2 s on 4 vCPUs (AMD EPYC).", "Together these used 12 vCPU-hours."]}}